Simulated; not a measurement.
{"material": "amorphous SiO₂/largely crystalline HfO₂ with an oxide layer of 50% Po and 50% Y, at 3.6×10¹⁴ cations/cm²", "family": "thinner and thicker dipole layers between amorphous silica and largely crystalline hafnia", "design": {"dopant": "Y", "codopant": "Po", "share": 50, "cations": 4}, "added_cations_1e14_per_cm2": {"Po": 1.81, "Y": 1.81}, "method": "Learned potentials made this structure. NEP89 quenched the two films, and PET-MAD relaxed them, and then, with every mass set to 25 u, melted the middle of the stack at 5000 K, held it at 3200 K for 4.5 ps, cooled it to 1400 K in 9 ps and then to 100 K, and relaxed it. r²SCAN at 500 eV (PAW, Γ point, dipole correction) then relaxed it for up to 12 steps, towards 0.12 eV/Å. Atoms tagged 0 stayed where the potentials put them, and those tagged 2 moved as one body. The undoped stacks' and crystalline oxides' values were calculated beforehand in the DFT code, with the same PAW files. A threshold shift is the vacuum step of a blank, which is the same stack with a layer of HfO₂, less this stack's. The blank's layer has as many cations as this one. What HSE06 adds to the blank is taken from a blank with eight. No cell was tested for whether bonds still join the silica to the hafnia.", "check_against_measurements": "At this dose the method failed its check. With La, Al and Y, mean shifts from the blank were 0.165 V off, where predicting no shift gives 0.166, though the three came out in the measured order. From the stack with no layer, which wasn't the check's zero, they were 0.05 V off. The measured values were interpolated or scaled from other doses, and the other elements and quantities are unchecked at this one. No measured shift was compared for Po. Measured with Y alone, in other stacks: −0.14 V for 0.1 nm of its oxide, and −0.22 V for 0.7 nm (Zheng et al., IEEE Transactions on Electron Devices, 2022).", "limits": "There is no silicon channel, gate metal or fixed charge, and the layer was put at the interface by hand. The potentials have no explicit long-range electrostatics. PET-MAD's energies favour large dipoles more than r²SCAN's do, so it probably exaggerates differences between layers. The slab's free faces can set its gap. The melt's height is fixed by an assumed volume for each oxide, which the added thickness mostly repeats.", "note": "This is one small glass. Its step scatters from glass to glass by 0.6 to 1.2 V, depending on the layer, so only the mean of many is a prediction. A state's shares are as the DFT code divides it among the atoms, and another division would give other shares.", "zero_of_the_shifts": "The blank only adds HfO₂ to HfO₂, which should shift nothing, yet its vacuum step lies 0.21 ± 0.05 V from that of the stack with no layer, for an unknown cause. So the zero of these shifts is unsure by about that much, and those from the blank were mostly more negative than the measured ones.", "threshold_shift_of_all_cells_V": {"mean": -0.517, "standard_error": 0.073, "cells": 127, "mean_from_the_stack_with_no_layer": -0.297}, "r2SCAN": {"vacuum_step_hafnia_less_silica_eV": -1.529, "slab_gap_eV": 2.47, "highest_filled_state_shares": {"O": 0.95, "Si": 0.0, "Hf": 0.05, "Y": 0.0, "Po": 0.0}, "lowest_empty_state_shares": {"O": 0.44, "Si": 0.04, "Hf": 0.01, "Y": 0.0, "Po": 0.51}, "threshold_shift_V": -0.946, "largest_force_left_eV_per_angstrom": 0.039, "dopants": {"Po": {"effective_coordination_number": 3.78, "oxygen_bond_angstrom": 2.087, "share_of_its_oxygens_on_Si": 0.62, "share_of_its_oxygens_on_Hf": 0.38}, "Y": {"effective_coordination_number": 4.94, "oxygen_bond_angstrom": 2.257, "share_of_its_oxygens_on_Si": 0.1, "share_of_its_oxygens_on_Hf": 0.9}}, "Si_O_Si_bridges": 43, "oxygens_on_one_Si": 11, "O_O_bonds": 0}, "structure_from_the_learned_potentials": {"cell_angstrom": [10.5, 10.5, 28.0], "elements": "O O O O O O Si Si Si O O O Si O Si Si Si Si O O O O O Si O O O Si O O Si O O O Si O O O Si O O Si O O O O O Si Si O Si O O O O O Si O O Si O Si O Si Si Si O O Si O O O O Hf Hf O Hf Hf O O Hf O O O Hf O O O O O O O Hf O Hf O O O O O Hf Hf O O O Hf Hf Hf O Hf O Hf O O O Hf O Hf O O O O O Hf O O O O O Hf O O Hf O Hf O O O Hf O O Hf Hf O Y Po O O Y O O O O O Po", "tags": "11001100000011010001100001110101101101101100000100001011100001010101011112222112122221212122212121222122211211112112121221211112221211111111221211111111111", "positions_angstrom": [[0.027, 5.726, 12.672], [3.833, 5.321, 10.756], [2.245, 6.961, 5.963], [9.739, 0.756, 5.176], [0.944, 1.226, 11.143], [7.604, 10.159, 9.743], [4.377, 3.445, 6.744], [8.325, 4.834, 6.525], [2.793, 5.748, 6.891], [3.972, 4.904, 6.112], [1.731, 2.239, 8.815], [9.006, 8.667, 5.504], [5.415, 0.032, 12.276], [4.157, 9.452, 12.641], [6.05, 4.673, 8.753], [8.07, 0.153, 11.233], [5.438, 9.182, 6.581], [8.047, 7.608, 6.301], [8.058, 1.578, 6.947], [3.02, 2.674, 11.162], [3.646, 7.893, 10.477], [2.16, 9.079, 7.714], [0.265, 2.458, 6.753], [9.608, 6.411, 8.536], [4.755, 3.789, 8.305], [7.006, 3.851, 9.757], [3.211, 6.99, 12.894], [0.591, 10.148, 11.234], [3.973, 8.956, 5.905], [8.909, 4.006, 11.662], [6.451, 1.424, 6.825], [7.852, 1.773, 11.245], [2.864, 4.518, 18.398], [10.213, 9.863, 7.384], [10.145, 4.956, 11.285], [0.804, 3.938, 10.717], [1.187, 9.284, 5.306], [5.651, 6.17, 9.322], [3.815, 2.406, 12.541], [9.506, 5.06, 7.637], [9.643, 5.987, 10.106], [4.424, 8.125, 17.018], [5.422, 9.258, 8.224], [1.712, 4.614, 7.363], [3.032, 2.526, 6.631], [6.487, 8.022, 6.174], [5.645, 2.652, 6.113], [4.065, 6.55, 9.646], [9.346, 2.083, 6.087], [3.34, 6.514, 8.204], [2.411, 8.58, 6.178], [6.914, 4.845, 7.372], [7.03, 10.049, 12.34], [8.411, 7.38, 7.91], [0.549, 9.542, 9.771], [9.535, 10.137, 11.739], [1.595, 2.531, 10.425], [0.404, 7.352, 8.307], [8.251, 6.157, 5.588], [1.647, 2.975, 7.385], [6.047, 0.08, 6.021], [3.118, 8.36, 11.997], [5.942, 1.275, 8.358], [7.513, 3.353, 11.214], [10.173, 9.781, 5.762], [6.03, 10.384, 9.247], [8.738, 3.546, 5.603], [5.187, 10.337, 10.595], [0.667, 8.96, 8.327], [6.462, 4.032, 12.241], [1.666, 9.164, 12.001], [5.173, 1.669, 12.165], [9.063, 5.064, 15.929], [1.972, 4.441, 21.291], [8.97, 4.435, 21.297], [0.221, 0.3, 21.0], [0.226, 7.024, 22.393], [7.747, 4.974, 17.421], [5.442, 7.201, 17.941], [7.224, 5.55, 21.013], [7.034, 9.6, 14.958], [7.224, 0.301, 21.006], [5.475, 5.881, 22.824], [0.205, 3.021, 20.809], [3.722, 1.772, 22.392], [8.637, 4.198, 19.206], [1.971, 0.632, 22.81], [0.161, 0.95, 16.99], [5.469, 3.069, 22.777], [2.052, 0.759, 19.224], [1.981, 8.324, 22.756], [3.74, 8.274, 20.804], [0.217, 1.773, 22.392], [3.755, 1.048, 16.642], [3.731, 7.026, 22.392], [10.108, 8.382, 15.845], [8.976, 8.322, 22.77], [7.454, 9.272, 16.986], [1.977, 5.885, 22.816], [1.964, 3.071, 22.759], [5.476, 9.686, 21.288], [10.167, 7.453, 18.98], [8.972, 0.626, 22.817], [3.725, 0.301, 20.998], [5.481, 8.323, 22.767], [6.996, 8.37, 18.697], [3.697, 0.14, 14.944], [5.475, 4.436, 21.3], [5.502, 9.611, 19.195], [3.932, 0.471, 18.504], [0.613, 8.942, 18.052], [4.584, 5.191, 17.407], [5.467, 0.626, 22.815], [3.309, 9.045, 17.757], [3.119, 4.495, 15.788], [7.22, 1.772, 22.399], [0.282, 3.32, 17.764], [8.972, 9.686, 21.29], [1.123, 6.306, 15.31], [8.979, 5.879, 22.821], [3.73, 3.022, 20.811], [3.467, 6.906, 16.515], [3.728, 5.548, 21.008], [9.447, 9.88, 17.023], [8.895, 1.208, 18.96], [5.892, 4.458, 18.804], [8.363, 6.786, 18.324], [8.963, 3.07, 22.775], [7.218, 3.019, 20.814], [1.974, 9.69, 21.284], [8.905, 9.161, 19.138], [0.222, 5.547, 21.007], [1.62, 8.072, 16.463], [0.774, 3.63, 15.062], [0.326, 1.711, 18.897], [0.918, 6.421, 17.908], [2.277, 9.298, 15.113], [7.674, 7.93, 14.273], [1.474, 4.694, 17.044], [5.483, 1.657, 18.805], [0.22, 8.272, 20.807], [7.228, 7.026, 22.399], [7.269, 2.417, 18.869], [7.23, 8.271, 20.809], [9.409, 6.693, 14.556], [1.957, 4.92, 14.032], [6.138, 5.164, 16.232], [8.592, 0.401, 15.376], [9.555, 2.533, 15.88], [7.746, 2.939, 17.004], [5.564, 0.212, 14.07], [5.115, 9.014, 15.857], [4.076, 3.942, 13.202], [3.032, 1.604, 13.687], [5.036, 5.547, 12.42]]}, "structure_after_r2SCAN": {"cell_angstrom": [10.5, 10.5, 28.0], "elements": "O O O O O O Si Si Si O O O Si O Si Si Si Si O O O O O Si O O O Si O O Si O O O Si O O O Si O O Si O O O O O Si Si O Si O O O O O Si O O Si O Si O Si Si Si O O Si O O O O Hf Hf O Hf Hf O O Hf O O O Hf O O O O O O O Hf O Hf O O O O O Hf Hf O O O Hf Hf Hf O Hf O Hf O O O Hf O Hf O O O O O Hf O O O O O Hf O O Hf O Hf O O O Hf O O Hf Hf O Y Po O O Y O O O O O Po", "tags": "11001100000011010001100001110101101101101100000100001011100001010101011112222112122221212122212121222122211211112112121221211112221211111111221211111111111", "positions_angstrom": [[-0.118, 5.801, 12.523], [3.912, 5.359, 10.82], [2.245, 6.961, 5.963], [9.739, 0.756, 5.176], [0.816, 1.211, 11.096], [7.494, 10.199, 9.825], [4.377, 3.445, 6.744], [8.325, 4.834, 6.525], [2.793, 5.748, 6.891], [3.972, 4.904, 6.112], [1.731, 2.239, 8.815], [9.006, 8.667, 5.504], [5.14, 0.129, 12.211], [3.918, 9.488, 12.543], [6.05, 4.673, 8.753], [7.9, 0.199, 11.32], [5.438, 9.182, 6.581], [8.047, 7.608, 6.301], [8.058, 1.578, 6.947], [2.758, 2.9, 11.174], [3.546, 7.875, 10.446], [2.16, 9.079, 7.714], [0.265, 2.458, 6.753], [9.608, 6.411, 8.536], [4.755, 3.789, 8.305], [6.944, 3.838, 9.796], [3.014, 6.993, 12.864], [0.424, 10.142, 11.215], [3.973, 8.956, 5.905], [8.706, 4.094, 11.754], [6.451, 1.424, 6.825], [7.702, 1.818, 11.394], [2.21, 4.618, 18.221], [10.213, 9.863, 7.384], [9.94, 4.955, 11.214], [0.493, 3.882, 10.578], [1.187, 9.284, 5.306], [5.647, 6.18, 9.282], [3.564, 2.499, 12.509], [9.506, 5.06, 7.637], [9.467, 6.02, 10.084], [3.823, 8.141, 16.771], [5.422, 9.258, 8.224], [1.712, 4.614, 7.363], [3.032, 2.526, 6.631], [6.487, 8.022, 6.174], [5.645, 2.652, 6.113], [4.072, 6.54, 9.656], [9.346, 2.083, 6.087], [3.34, 6.514, 8.204], [2.411, 8.58, 6.178], [6.914, 4.845, 7.372], [6.774, 10.119, 12.369], [8.411, 7.38, 7.91], [0.381, 9.54, 9.75], [9.377, 10.166, 11.773], [1.417, 2.542, 10.386], [0.404, 7.352, 8.307], [8.251, 6.157, 5.588], [1.647, 2.975, 7.385], [6.047, 0.08, 6.021], [2.937, 8.331, 11.933], [5.942, 1.275, 8.358], [7.331, 3.395, 11.298], [10.173, 9.781, 5.762], [5.954, 10.403, 9.252], [8.738, 3.546, 5.603], [5.025, 10.384, 10.539], [0.667, 8.96, 8.327], [6.277, 4.09, 12.304], [1.475, 9.112, 11.932], [4.898, 1.763, 12.04], [8.49, 5.107, 15.639], [1.318, 4.463, 20.987], [8.316, 4.457, 20.993], [-0.433, 0.322, 20.696], [-0.428, 7.047, 22.088], [7.121, 5.021, 17.087], [4.831, 7.22, 17.698], [6.57, 5.572, 20.708], [6.56, 9.557, 14.714], [6.57, 0.323, 20.702], [4.821, 5.903, 22.52], [-0.449, 3.043, 20.504], [3.068, 1.794, 22.088], [7.994, 4.222, 18.89], [1.317, 0.654, 22.505], [-0.406, 1.022, 16.703], [4.815, 3.091, 22.473], [1.415, 0.849, 18.924], [1.327, 8.347, 22.452], [3.086, 8.296, 20.5], [-0.437, 1.795, 22.087], [3.187, 1.08, 16.4], [3.077, 7.049, 22.088], [9.518, 8.41, 15.614], [8.322, 8.344, 22.465], [6.878, 9.321, 16.723], [1.323, 5.907, 22.511], [1.31, 3.093, 22.454], [4.822, 9.708, 20.984], [9.526, 7.489, 18.686], [8.318, 0.649, 22.513], [3.071, 0.323, 20.694], [4.827, 8.345, 22.463], [6.375, 8.403, 18.409], [3.233, 0.106, 14.753], [4.821, 4.458, 20.996], [4.872, 9.635, 18.89], [3.314, 0.515, 18.26], [-0.001, 9.005, 17.811], [3.957, 5.213, 17.135], [4.813, 0.648, 22.511], [2.708, 9.086, 17.483], [2.594, 4.473, 15.659], [6.566, 1.795, 22.095], [-0.347, 3.395, 17.479], [8.318, 9.708, 20.986], [0.638, 6.33, 15.073], [8.325, 5.901, 22.517], [3.076, 3.044, 20.507], [2.851, 6.939, 16.277], [3.074, 5.571, 20.703], [8.866, 9.978, 16.814], [8.27, 1.208, 18.562], [5.293, 4.443, 18.461], [7.732, 6.822, 18.012], [8.309, 3.092, 22.471], [6.564, 3.042, 20.51], [1.32, 9.712, 20.98], [8.271, 9.185, 18.873], [-0.432, 5.569, 20.702], [1.036, 8.142, 16.214], [0.25, 3.686, 14.77], [-0.304, 1.789, 18.612], [0.292, 6.487, 17.632], [1.71, 9.355, 14.862], [7.116, 7.824, 14.008], [0.873, 4.756, 16.821], [4.87, 1.688, 18.538], [-0.434, 8.294, 20.502], [6.574, 7.048, 22.095], [6.646, 2.467, 18.543], [6.576, 8.293, 20.505], [8.94, 6.723, 14.303], [1.542, 4.936, 13.866], [5.494, 5.271, 15.896], [8.066, 0.403, 15.113], [8.975, 2.586, 15.56], [7.137, 2.998, 16.67], [5.174, 0.335, 13.974], [4.547, 8.984, 15.589], [3.826, 3.969, 13.268], [2.695, 1.621, 13.518], [4.858, 5.56, 12.627]]}, "run_times": ["melt and quench of 2 cells with the learned potential PET-MAD, 64 runs (155 atoms): 2,011 to 4,575 s each on 4 vCPUs (AMD EPYC, Intel Xeon).", "r²SCAN relaxation, 128 runs (155 atoms): 317 to 1,698 s each on 16 vCPUs (AMD EPYC, Intel Xeon).", "HSE06 single point, 4 runs (155 atoms): 602 to 861 s each on 16 vCPUs (AMD EPYC)."]}